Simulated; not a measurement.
{"material": "amorphous SiO₂/largely crystalline HfO₂ with an oxide layer of 50% Ge and 50% Ra", "family": "dipole layers between amorphous silica and largely crystalline hafnia", "design": {"dopant": "Ra", "codopant": "Ge", "share": 50}, "added_cations_1e14_per_cm2": {"Ge": 3.63, "Ra": 3.63}, "method": "Learned potentials made this structure. NEP89 quenched the two films, and PET-MAD relaxed them, and then, with every mass set to 25 u, melted the middle of the stack at 5000 K, held it at 3200 K for 4.5 ps, cooled it to 1400 K in 9 ps and then to 100 K, and relaxed it. r²SCAN at 500 eV (PAW, Γ point, dipole correction) then relaxed it for up to 12 steps, towards 0.12 eV/Å. Atoms tagged 0 stayed where the potentials put them, and those tagged 2 moved as one body. The undoped stacks' and crystalline oxides' values were calculated beforehand in the DFT code, with the same PAW files. A threshold shift is the vacuum step of a blank, which is the same stack with a layer of HfO₂, less this stack's.", "check_against_measurements": "This method missed its check: for six elements, differences between mean shifts were 0.32 V off, where 0.25 was allowed and predicting no change gives 0.44. That supports a large change's direction, and not its size. The other quantities are unchecked. No measured shift was compared for Ge. No measured shift was compared for Ra.", "limits": "There is no silicon channel, gate metal or fixed charge, and the layer was put at the interface by hand. The potentials have no explicit long-range electrostatics. PET-MAD's energies favour large dipoles more than r²SCAN's do, so it probably exaggerates differences between layers. The slab's free faces can set its gap. The melt's height is fixed by an assumed volume for each oxide, which the added thickness mostly repeats.", "note": "This is one small glass. Its step scatters from glass to glass by 0.6 to 1.2 V, depending on the layer, so only the mean of many is a prediction. A state's shares are as the DFT code divides it among the atoms, and another division would give other shares.", "zero_of_the_shifts": "The blank only adds HfO₂ to HfO₂, which should shift nothing, yet its vacuum step lies 0.26 ± 0.05 V from that of the stack with no layer, for an unknown cause. So the zero of these shifts is unsure by about that much, and those from the blank were mostly more negative than the measured ones.", "threshold_shift_of_all_cells_V": {"mean": -0.895, "standard_error": 0.082, "cells": 118, "mean_from_the_stack_with_no_layer": -0.644}, "r2SCAN": {"vacuum_step_hafnia_less_silica_eV": -1.497, "slab_gap_eV": 3.342, "highest_filled_state_shares": {"O": 0.94, "Si": 0.04, "Hf": 0.0, "Ra": 0.02, "Ge": 0.0}, "lowest_empty_state_shares": {"O": 0.56, "Si": 0.02, "Hf": 0.26, "Ra": 0.07, "Ge": 0.09}, "threshold_shift_V": 0.327, "largest_force_left_eV_per_angstrom": 0.331, "dopants": {"Ge": {"effective_coordination_number": 3.91, "oxygen_bond_angstrom": 1.753, "share_of_its_oxygens_on_Si": 0.43, "share_of_its_oxygens_on_Hf": 0.29}, "Ra": {"effective_coordination_number": 5.05, "oxygen_bond_angstrom": 2.787, "share_of_its_oxygens_on_Si": 0.5, "share_of_its_oxygens_on_Hf": 0.36}}, "Si_O_Si_bridges": 43, "oxygens_on_one_Si": 10, "O_O_bonds": 0}, "structure_from_the_learned_potentials": {"cell_angstrom": [10.5, 10.5, 29.0], "elements": "O O O O O Si Si O O O O O O O Si O O Si O O O Si Si Si Si O O Si O O O Si O Si O O O O O O O Si O O O Si O Si O O Si Si O O Si O Si O O Si Si O O O Si O Si O O Si O Si Hf Hf Hf Hf Hf O O O O Hf O O Hf O Hf Hf Hf O O O O Hf O Hf O O O O O O O O O O O O O O O Hf Hf O Hf O Hf O O O Hf O Hf O O O O Hf O Hf O Hf Hf Hf O O O O O O O O O Hf O Ra Ra O O O Ge Ge O Ra O O Ge Ge O Ra O O O O", "tags": "11101111001111100001111010001011000001101101100001000001001011000110000121212121212221212211122211122221221121121221221211112211111121221221221111111111111111111111", "positions_angstrom": [[4.297, 5.506, 14.186], [2.219, 7.589, 10.179], [2.175, 4.881, 9.819], [6.349, 4.383, 5.521], [7.094, 8.848, 9.165], [3.488, 4.787, 12.939], [2.0, 6.139, 10.857], [9.668, 3.725, 13.252], [3.03, 7.819, 5.873], [0.044, 4.913, 8.251], [10.191, 0.397, 9.565], [9.365, 1.629, 11.753], [7.077, 2.806, 12.564], [4.581, 3.697, 12.36], [2.56, 1.274, 10.492], [4.617, 9.996, 6.042], [5.6, 1.878, 5.527], [1.66, 4.864, 8.308], [2.139, 3.711, 7.275], [6.599, 4.833, 11.03], [8.01, 6.94, 10.857], [5.984, 3.471, 11.52], [2.43, 8.84, 9.182], [7.954, 4.515, 5.785], [6.495, 6.386, 10.583], [3.749, 8.804, 8.222], [10.024, 2.492, 7.207], [2.183, 3.877, 5.654], [5.812, 2.538, 10.179], [4.959, 3.397, 7.6], [1.194, 2.139, 10.498], [10.111, 1.778, 10.336], [3.728, 3.622, 5.225], [8.817, 10.15, 5.921], [9.662, 0.844, 5.19], [1.021, 2.878, 5.059], [1.15, 9.013, 8.22], [3.29, 2.234, 14.651], [6.308, 6.393, 8.941], [2.187, 6.271, 7.712], [0.567, 5.952, 11.627], [2.904, 1.032, 13.628], [5.723, 0.973, 8.0], [9.642, 8.435, 9.71], [2.504, 10.172, 10.137], [6.803, 7.678, 8.072], [1.872, 5.429, 5.246], [10.202, 9.527, 8.704], [5.679, 7.827, 6.903], [3.135, 1.341, 12.005], [5.149, 3.364, 5.973], [10.038, 2.383, 5.579], [9.385, 9.998, 7.422], [8.171, 4.303, 7.401], [5.798, 0.552, 6.418], [3.54, 1.882, 9.346], [9.48, 3.697, 8.149], [8.848, 3.365, 5.039], [8.576, 1.51, 14.256], [4.233, 8.568, 6.708], [8.196, 8.507, 10.462], [9.305, 2.987, 9.591], [7.244, 10.468, 6.038], [8.555, 5.945, 5.269], [9.135, 7.288, 5.988], [3.214, 5.929, 11.869], [5.02, 2.247, 8.772], [8.223, 7.359, 7.347], [0.26, 7.228, 6.166], [1.817, 6.752, 6.201], [8.934, 8.699, 5.186], [8.65, 2.477, 12.908], [1.192, 1.251, 23.525], [5.504, 8.258, 19.792], [3.787, 3.001, 22.44], [2.888, 9.971, 18.455], [9.035, 6.501, 22.417], [8.465, 10.164, 16.392], [2.67, 4.75, 22.144], [7.57, 2.489, 16.606], [7.915, 4.752, 22.132], [2.746, 2.996, 18.833], [5.158, 3.005, 23.913], [7.6, 9.995, 23.95], [6.452, 1.249, 23.536], [1.355, 10.057, 19.905], [3.788, 6.503, 22.437], [8.17, 3.161, 18.476], [9.033, 10.001, 22.416], [2.344, 2.999, 23.961], [1.373, 6.504, 19.965], [9.397, 4.796, 18.256], [5.121, 8.171, 15.249], [6.452, 4.751, 23.533], [10.402, 3.001, 23.892], [1.196, 4.748, 23.527], [4.095, 3.03, 20.376], [9.334, 9.913, 20.2], [6.625, 6.489, 20.144], [5.197, 1.257, 21.954], [5.197, 8.251, 21.953], [7.601, 6.501, 23.948], [2.343, 6.501, 23.954], [4.098, 10.005, 20.263], [7.916, 8.25, 22.129], [10.444, 1.254, 21.935], [1.653, 8.268, 18.14], [6.561, 2.849, 19.653], [10.445, 8.255, 21.937], [1.648, 4.632, 18.264], [4.09, 1.381, 18.359], [6.454, 8.248, 23.532], [8.07, 6.479, 18.723], [7.6, 3.002, 23.95], [1.196, 8.252, 23.524], [4.14, 8.273, 18.384], [3.785, 10.004, 22.436], [5.156, 10.004, 23.908], [6.956, 8.133, 18.264], [2.342, 10.002, 23.957], [5.33, 1.246, 19.91], [4.089, 10.368, 13.779], [5.466, 4.763, 19.812], [6.592, 10.234, 19.513], [10.403, 6.502, 23.891], [5.156, 6.503, 23.913], [9.302, 3.073, 20.237], [0.321, 8.254, 19.789], [4.112, 6.442, 20.173], [2.854, 6.505, 18.44], [4.15, 4.542, 18.306], [0.248, 4.768, 19.827], [9.033, 3.002, 22.417], [0.152, 1.254, 19.801], [2.669, 1.253, 22.142], [10.444, 4.749, 21.939], [1.974, 4.26, 13.397], [2.671, 8.255, 22.143], [5.195, 4.756, 21.954], [9.126, 1.274, 18.419], [10.4, 10.007, 23.89], [7.916, 1.25, 22.138], [3.25, 10.069, 16.444], [8.263, 9.779, 18.409], [7.835, 9.564, 11.555], [5.328, 9.68, 11.421], [0.498, 8.547, 15.206], [3.187, 6.384, 16.472], [5.921, 0.54, 15.641], [9.345, 6.479, 20.288], [7.629, 0.993, 15.669], [3.733, 7.056, 14.956], [10.449, 6.077, 14.513], [0.741, 2.45, 15.576], [6.871, 4.879, 18.188], [2.562, 7.854, 14.049], [4.599, 9.852, 15.377], [0.357, 5.134, 13.182], [5.426, 7.26, 11.33], [5.124, 3.613, 15.896], [1.509, 1.446, 18.152], [1.42, 0.534, 14.004], [9.469, 8.111, 18.244], [1.317, 2.98, 20.226]]}, "structure_after_r2SCAN": {"cell_angstrom": [10.5, 10.5, 29.0], "elements": "O O O O O Si Si O O O O O O O Si O O Si O O O Si Si Si Si O O Si O O O Si O Si O O O O O O O Si O O O Si O Si O O Si Si O O Si O Si O O Si Si O O O Si O Si O O Si O Si Hf Hf Hf Hf Hf O O O O Hf O O Hf O Hf Hf Hf O O O O Hf O Hf O O O O O O O O O O O O O O O Hf Hf O Hf O Hf O O O Hf O Hf O O O O Hf O Hf O Hf Hf Hf O O O O O O O O O Hf O Ra Ra O O O Ge Ge O Ra O O Ge Ge O Ra O O O O", "tags": "11101111001111100001111010001011000001101101100001000001001011000110000121212121212221212211122211122221221121121221221211112211111121221221221111111111111111111111", "positions_angstrom": [[4.529, 5.357, 13.997], [2.288, 7.593, 10.179], [2.134, 4.868, 9.824], [6.349, 4.383, 5.521], [7.162, 8.837, 9.183], [3.654, 4.649, 12.824], [2.138, 6.14, 10.858], [9.813, 3.743, 13.02], [3.03, 7.819, 5.873], [0.044, 4.913, 8.251], [10.201, 0.38, 9.56], [9.448, 1.538, 11.73], [7.242, 2.839, 12.472], [4.67, 3.478, 12.275], [2.614, 1.273, 10.518], [4.617, 9.996, 6.042], [5.6, 1.878, 5.527], [1.66, 4.864, 8.308], [2.139, 3.711, 7.275], [6.419, 4.963, 11.126], [8.004, 6.888, 10.842], [6.091, 3.467, 11.47], [2.443, 8.855, 9.185], [7.954, 4.515, 5.785], [6.429, 6.485, 10.592], [3.749, 8.804, 8.222], [10.024, 2.492, 7.207], [2.183, 3.877, 5.654], [5.998, 2.58, 10.089], [4.959, 3.397, 7.6], [1.244, 2.129, 10.448], [10.164, 1.769, 10.314], [3.728, 3.622, 5.225], [8.817, 10.15, 5.921], [9.662, 0.844, 5.19], [1.021, 2.878, 5.059], [1.15, 9.013, 8.22], [3.581, 2.173, 14.649], [6.288, 6.408, 8.943], [2.187, 6.271, 7.712], [0.771, 6.098, 11.762], [3.065, 0.995, 13.66], [5.723, 0.973, 8.0], [9.697, 8.373, 9.676], [2.546, 10.178, 10.138], [6.803, 7.678, 8.072], [1.872, 5.429, 5.246], [10.202, 9.527, 8.704], [5.679, 7.827, 6.903], [3.182, 1.317, 12.017], [5.149, 3.364, 5.973], [10.038, 2.383, 5.579], [9.385, 9.998, 7.422], [8.171, 4.303, 7.401], [5.798, 0.552, 6.418], [3.639, 1.904, 9.422], [9.48, 3.697, 8.149], [8.848, 3.365, 5.039], [8.781, 1.637, 14.263], [4.233, 8.568, 6.708], [8.273, 8.435, 10.458], [9.331, 2.978, 9.593], [7.244, 10.468, 6.038], [8.555, 5.945, 5.269], [9.135, 7.288, 5.988], [3.431, 5.789, 11.723], [5.075, 2.268, 8.771], [8.223, 7.359, 7.347], [0.26, 7.228, 6.166], [1.817, 6.752, 6.201], [8.934, 8.699, 5.186], [8.81, 2.484, 12.855], [1.998, 0.903, 23.386], [6.28, 7.937, 19.628], [4.592, 2.653, 22.301], [3.612, 9.643, 18.343], [9.841, 6.153, 22.278], [8.897, 9.884, 16.168], [3.476, 4.401, 22.006], [7.861, 2.024, 16.753], [8.721, 4.404, 21.994], [3.506, 2.638, 18.698], [5.963, 2.657, 23.775], [8.405, 9.647, 23.811], [7.257, 0.901, 23.398], [2.104, 9.719, 19.817], [4.593, 6.154, 22.299], [8.847, 2.786, 18.398], [9.839, 9.652, 22.277], [3.15, 2.65, 23.822], [2.12, 6.116, 19.838], [10.13, 4.386, 18.104], [5.416, 7.991, 14.872], [7.258, 4.402, 23.395], [11.208, 2.652, 23.753], [2.002, 4.4, 23.388], [4.851, 2.684, 20.243], [10.085, 9.599, 20.047], [7.402, 6.164, 19.999], [6.003, 0.909, 21.816], [6.003, 7.903, 21.814], [8.406, 6.153, 23.809], [3.148, 6.153, 23.815], [4.89, 9.669, 20.142], [8.722, 7.902, 21.99], [11.25, 0.906, 21.796], [2.446, 7.911, 18.118], [7.331, 2.539, 19.668], [11.25, 7.907, 21.798], [2.368, 4.243, 18.088], [4.863, 1.046, 18.236], [7.259, 7.9, 23.393], [8.832, 6.139, 18.564], [8.406, 2.654, 23.811], [2.002, 7.904, 23.386], [4.92, 7.943, 18.241], [4.591, 9.656, 22.298], [5.962, 9.656, 23.77], [7.719, 7.79, 18.113], [3.147, 9.653, 23.819], [6.098, 0.912, 19.764], [4.182, 10.262, 13.663], [6.228, 4.431, 19.669], [7.367, 9.917, 19.324], [11.209, 6.154, 23.752], [5.962, 6.154, 23.774], [10.066, 2.701, 20.114], [1.073, 7.907, 19.645], [4.891, 6.12, 20.056], [3.613, 6.18, 18.334], [4.891, 4.214, 18.193], [1.004, 4.398, 19.665], [9.839, 2.654, 22.278], [0.91, 0.91, 19.645], [3.474, 0.905, 22.003], [11.25, 4.401, 21.8], [2.137, 4.161, 13.284], [3.477, 7.906, 22.005], [6.0, 4.407, 21.815], [9.91, 0.956, 18.206], [11.206, 9.658, 23.752], [8.721, 0.902, 22.0], [3.842, 9.822, 16.388], [9.013, 9.453, 18.212], [8.112, 9.46, 11.634], [5.586, 10.005, 11.327], [0.391, 8.588, 14.07], [3.949, 6.037, 16.387], [6.355, 0.308, 15.112], [10.106, 6.122, 20.135], [7.988, 0.734, 15.573], [4.002, 6.873, 14.856], [10.606, 5.824, 14.613], [1.123, 2.708, 15.627], [7.615, 4.53, 18.083], [2.64, 7.583, 14.186], [4.968, 9.665, 15.111], [0.544, 5.06, 13.183], [5.447, 7.532, 11.226], [5.666, 3.532, 15.634], [2.264, 1.096, 18.069], [1.57, 0.569, 14.042], [10.217, 7.801, 18.109], [2.093, 2.644, 20.109]]}, "run_times": ["melt and quench of 2 cells with the learned potential PET-MAD, 64 runs (164 atoms): 2,034 to 4,594 s each on 4 vCPUs (AMD EPYC, Intel Xeon).", "r²SCAN relaxation, 128 runs (164 atoms): 271 to 3,019 s each on 16 vCPUs (AMD EPYC, Intel Xeon).", "HSE06 single point, 4 runs (164 atoms): 438 to 837 s each on 16 vCPUs (AMD EPYC, Intel Xeon)."]}